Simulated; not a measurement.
{"property": "adsorption energy", "adsorbate": "CF3", "adsorbate_name": "trifluoromethyl radical", "adsorbate_formula": "CF3", "surface": "bare Co(0001)", "series": ["Adsorption of CFx on bare Co(0001), changing the number of F", "Adsorption of CF3 on the close-packed faces of bare metals, changing the metal", "Adsorption of CF3 on the metals, nitrides and oxides that meet in selective deposition, changing the surface"], "definition": "The energy of the slab with one adsorbate, less those of the relaxed clean slab and the free adsorbate, so that a negative one means binding. It has no zero-point, thermal or spin–orbit term.", "method": "Plane-wave PAW DFT in our DFT code, with a dipole correction and Gaussian smearing of 0.2 eV, extrapolated to none. r²SCAN+rVV10 relaxed the slabs at a cutoff of 570 eV with a shifted 2×2 mesh, and their energies are single points with a shifted 3×3 mesh. rev-vdW-DF2 and vdW-DF2 each relaxed the lowest structure and its references again, with no search of its own (so a looser form may be lower in it) and with the slab scaled to its own lattice, at 510 eV (570 for vdW-DF2). VASP 6.6.1 repeated the main single points at 600 eV, from two starts of the spins and with a free moment. Its slabs had real-space projectors, and each of their starts began with a rough run in RPBE. The free adsorbate is in a box, at Γ with 0.01 eV of smearing. Our DFT code's cutoffs are the middle of a smooth edge, and its single points have its search for lower electronic states. Its runs with the adsorbate are spin-polarised, with a free moment.", "slab": "The slab was cut from the bulk crystal, with 4 atomic layers. The lowest 2 are held at the bulk's places. Its cell has 64 Co, and one adsorbate on one side, which is 1.19 per nm².", "search": "The learned potential PET-MAD with D3, the learned potential PET-OMat with D3 and another learned potential proposed poses from 288 starts and 96 further moves. DFT took a few steps in 10 trials, and went on to relax 3. The search was for the whole molecule, and didn't look for its reactions, whose products may lie much lower. Starts were put in contact, so a barrier may lie between the gas and a structure here.", "known_errors": "Against 21 measured energies of atoms, CH₃, CO and NO on late transition metals, most at a higher coverage than ours, r²SCAN+rVV10 failed our check. It missed them by 0.55 eV on average (23% of their mean), always binding too strongly, and changes between like cases by 0.14 eV (38%). The other methods' errors in the energies were 20% in rev-vdW-DF2, 8% in vdW-DF2 and 8% in RPBE. For CO and NO alone r²SCAN+rVV10's error was 51%, and it put CO on another site on 4 of 5 metals where it is measured on top. None of those adsorbates had F. Against the RPA on its own structures, on Cu, Ru, Mo and TiN, r²SCAN+rVV10 bound molecules more strongly by 0.42 eV on average (44%, in 38 cases), and atoms and radicals by 0.45 eV (12%, in 17). rev-vdW-DF2 did so by 21% and 13%. In 70 random cases, two searches that were at least as thorough as this one differed by over 0.05 eV in five (by up to 1.2 eV, or about 50%), and in a sixth only one of them found a minimum with the molecule whole. So a lower structure is missed in a few per cent or more. In 25 cases, 1.3 to 2 times the area moved the energy by 0.02 eV on average (1%), and 0.19 at most. On ten metallic faces two more held layers moved CO's and O's energies by 0.06 eV on average (2%), and by 0.13 at most.", "adsorption_energy_eV": {"r²SCAN+rVV10": -1.91, "rev-vdW-DF2": -1.97, "vdW-DF2": -1.75, "r²SCAN+rVV10 in VASP": -1.92}, "agreement": "The 3 functionals agree on the sign. They span 0.22 eV, or 12% of r²SCAN+rVV10's value.", "in_r²SCAN+rVV10": {"geometry": {"about": "A bond here is a distance within 0.4 Å of the sum of two covalent radii, or 0.3 Å with H.", "binding": "Its C is bonded to 1 Co of the surface.", "bonds_to_the_surface": {"adsorbate C (which had bonds to 3 F) to surface Co": {"ang": [1.96], "bond_index_ICOBI": [0.53]}}, "height_of_its_lowest_C_over_the_outermost_Co_ang": 2.0, "its_most_changed_bonds_free_and_adsorbed_ang": {"C–F": [[1.32, 1.432], [1.32, 1.36], [1.32, 1.351]]}, "angles_free_and_adsorbed_deg": {"at its bonded C": [[111.2, 111.2, 111.2], [102.7, 103.2, 105.3]]}, "largest_move_in_the_slab_but_for_H_ang": {"Co": 0.09}, "shortest_distance_to_its_periodic_images_ang": 7.96}, "parts_of_the_energy_eV": {"straining_the_slab": 0.05, "straining_the_adsorbate": 0.56, "joining_the_two_in_those_shapes": -2.52}, "rVV10's_term_within_the_whole_eV": -0.26, "bader_charges_e": {"net_on_the_adsorbate's_atoms": -0.54, "at_its_closest_bonds_before_and_after": {"adsorbate C (which had bonds to 3 F)": [1.99, 1.49], "surface Co": [-0.02, 0.05]}}, "dipole_of_the_free_adsorbate_debye": 0.27, "work_function_clean_and_covered_eV": [5.11, 5.46], "d_band_centre_of_the_clean_site_from_the_fermi_level_eV": {"Co": -1.68}, "moments_muB": {"free_adsorbate": 1.0, "clean_slab": 114.54, "slab_with_the_adsorbate": 114.47, "of_which_on_the_adsorbate_by_hirshfeld": -0.05, "sum_of_the_slab's_atoms'_sizes_clean_and_covered": [114.6, 114.6]}, "vibrations": {"about": "Harmonic and unscaled. The slab is fixed but for atoms bonded to the adsorbate (unless 6.5 or more times as heavy as their partner), so some modes are partly the slab's. The zero-point change is with all of it fixed. The adsorbed list has only modes with over 12% of their kinetic energy on the adsorbate. Modes against the surface are rough, and those under 100 cm⁻¹ aren't listed.", "free_per_cm": [1230, 1227, 1079, 700, 505, 505], "adsorbed_per_cm": [1052, 1000, 800, 670, 492, 478, 307, 250, 241, 172, 162, 128], "change_of_zero_point_energy_on_adsorption_eV": 0.0}, "structure": {"about": "In Å, from the slab's nearest atom, with z along the outward normal.", "cell_ang": [[9.853, 0.0, 0.0], [-4.927, 8.533, 0.0], [0.0, 0.0, 23.0]], "adsorbate": ["C 0.42 0.07 1.91", "F 1.83 -0.03 2.16", "F 0.08 1.21 2.55", "F -0.09 -0.93 2.66"], "nearest_atoms_of_the_slab": ["Co 0.00 0.00 0.00", "Co 2.47 -0.01 -0.02", "Co 1.23 2.16 -0.11", "Co -1.23 2.13 -0.10", "Co 1.23 -2.15 -0.12", "Co -1.23 -2.13 -0.10", "Co -2.46 0.00 -0.11", "Co 3.71 -2.14 -0.11", "Co 3.70 2.14 -0.11", "Co 4.93 0.00 -0.11"]}}, "as_the_other_functionals_relaxed_it": {"rev-vdW-DF2": {"lattice_longer_by_percent": 0.4, "bond_from_its_C_to_Co_ang": 1.95}, "vdW-DF2": {"lattice_longer_by_percent": 3.6, "bond_from_its_C_to_Co_ang": 2.0}}, "orbital_levels_from_the_vacuum_eV": {"about": "An empty level within 1.2 eV of the vacuum is left out.", "r²SCAN+rVV10": {"free_adsorbate": {"highest_filled": -6.77, "lowest_empty": -2.92}}}, "runs_below": "They are those on the slab with its adsorbate, and any that ran out of memory. The references' had like inputs, and are left out with their warnings. The first steps were stopped after six on purpose, which our DFT code can call a failure.", "run_times": ["relaxations with a learned potential, and not DFT (68 atoms): 16 s on one shared H100.", "search for poses with the learned potential PET-MAD-S 1.6.0 and D3 (68 atoms): 522 s on 16 vCPUs (Intel Xeon).", "search for poses with the learned potential PET-OMat-S 1.0.0 and D3 (68 atoms): 449 s on 16 vCPUs (Intel Xeon).", "r²SCAN+rVV10 first steps from several poses in our DFT code, 3 runs (68 atoms): 851 to 1,121 s each on 8 vCPUs (AMD EPYC).", "r²SCAN+rVV10 relaxation in our DFT code, 2 runs (68 atoms): 352 to 514 s each on 8 vCPUs (Intel Xeon).", "r²SCAN+rVV10 forces at displaced structures, for vibrations, in our DFT code (68 atoms): 2,895 s on 8 vCPUs (AMD EPYC).", "r²SCAN+rVV10 single point in our DFT code, 2 runs (68 atoms): 269 to 668 s each on 16 vCPUs (AMD EPYC).", "rev-vdW-DF2 relaxation in our DFT code (68 atoms): 343 s on 8 vCPUs (AMD EPYC).", "rev-vdW-DF2 single point in our DFT code (68 atoms): 115 s on 16 vCPUs (AMD EPYC).", "vdW-DF2 relaxation in our DFT code (68 atoms): 515 s on 8 vCPUs (AMD EPYC).", "vdW-DF2 single point in our DFT code (68 atoms): 182 s on 16 vCPUs (AMD EPYC)."]}